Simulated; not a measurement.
{"formula": "Ba3CaSi2", "space_group": "Ibam", "property": "doping limits", "method": {"name": "r²SCAN supercells of the charged native defects, at one k-point, corrected for their size, and set against HSE06's band edges", "program": "VASP 6.6.1, with our DFT code for the band edges and the permittivity, and pydefect 0.10.1 for the correction", "known_error": "Where two crystals' limits differed by 0.75 eV or more, the one with the lower value had reached the higher measured carrier density in 26 of 26 p-type pairs, mostly against three oxides, and 36 of 47 n-type ones, and in wide gaps the limits can be too hopeful by 0.7 eV or more."}, "notes": ["A limit is the Fermi level at which the first of these native defects costs nothing, and says nothing of whether a dopant dissolves or is shallow."], "caution": "The crystal's structure or ground state is in some doubt; see the notes after the results.", "values": {"host_band_gap_eV": 0.34, "p_type_limit_above_valence_band_eV": -0.28, "n_type_limit_below_conduction_band_eV": -0.7, "growth_for_these_limits": "the best for each doping"}, "structure": {"cell": {"a": 7.693, "b": 16.066, "c": 7.276}, "sites": [["Ba", "4a", 0, 0, 0.25], ["Ba", "8j", 0.204, 0.313, 0], ["Ca", "4b", 0.5, 0, 0.25], ["Si", "8j", 0.2225, 0.6131, 0]], "relaxed_in": "r²SCAN", "starting_structure": "a calculated one from the Alexandria database"}, "ground_state": {"method": "r²SCAN", "program": "our DFT code", "energy_above_hull_meV_per_atom": 44, "magnetic_order": "none"}, "notes_on_the_results": {"notes": ["The limits are from vacancies of Ba, Ca and Si; interstitial Ba, Ca and Si; the antisites Si on Ba, Si on Ca, Ba on Si and Ca on Si. Net charges are in brackets, with any spin. With its electrons paired, each is taken at its usual charges, or, if it has none, at growing charges of both signs, up to one that is too great for it, and beyond 4 only as far as its ions' full charges lead. Unpaired electrons are tried where one of those states has a level for them. A listed state needn't be the defect's stable one anywhere in the gap, and at a high charge may include carriers that the host traps beside it. The supercell has 48 atoms, and its images lie 10.6 Å apart. There, at one mean-value k-point, away from Γ, VASP relaxed 130 defect structures with PBEsol, and then, with r²SCAN, each defect's best at each charge that it held. A relaxation stops, often at its first step in the second functional, once it is predicted to gain under 4 meV more in the first or 8 meV in the second, and that gain is counted. One that runs out of steps may have up to 50 meV left. The size correction (after Kumagai and Oba) uses a static permittivity of 21 to 63 by axis, from our DFT code's perturbation theory with r²SCAN. That functional gives this crystal a direct gap of only 0.15 eV, so the permittivity is a rough one, from a coarse k-mesh that avoids the points of high symmetry.", "Aligned by the mean electrostatic potential, HSE06's valence-band top lies 0.18 eV below r²SCAN's, and its conduction-band bottom 0.03 eV above r²SCAN's, whose gap is 0.13 eV with the supercell's settings. The chemical potentials are bounded by the crystal's competing phases, calculated in our DFT code with r²SCAN at 0 K. Any lower form of its own formula is ignored. These energies put the crystal 44 meV per atom above its competing phases of other formulas, so it is taken as level with them, which narrows the chemical potentials' range or fixes them.", "p-type limit: −0.28 eV, counted from the valence-band top into the gap, and so inside the band. Only with the Fermi level there would the Si vacancy (2+) cost nothing. By HSE06's edges that is too near the edge to tell whether p-type doping is hindered. This is with chemical potentials, counted from the elements at 0 K, of −0.27 eV for Ba, −0.53 eV for Ca and −0.81 eV for Si, in equilibrium with solid Ba₂Si from the Materials Project, solid BaCaSi from the Materials Project and solid Ba₃Si₂ (structure by analogy). The limit depends on how stable solid Ba₃Si₂ really is, for which only a predicted structure was used.", "In that growth, with the Fermi level at the valence-band top, the formation energies, in the order in which the donors would pin it, are 0.57 eV for the Si vacancy (2+), 0.87 eV for the Si vacancy (3+, spin 1/2), 0.59 eV for interstitial Ba (2+), 0.67 eV for interstitial Ca (2+), 1.45 eV for Ba on Si (4+), 1.97 eV for Ca on Si (5+, spin 1/2), 1.58 eV for Ca on Si (4+), 2.02 eV for Ba on Si (5+, spin 1/2), 1.49 eV for Ba on Si (3+, spin 1/2), 1.63 eV for Ca on Si (3+, spin 1/2), 1.12 eV for interstitial Si (2+), 0.71 eV for the Si vacancy (+, spin 1/2), 1.48 eV for Si on Ca (2+), 1.86 eV for Si on Ba (2+), 1.08 eV for interstitial Ba (+, spin 1/2), 1.11 eV for interstitial Si (+, spin 1/2), 2.31 eV for Ba on Si (2+, spin 1), 1.21 eV for interstitial Ca (+, spin 1/2), 2.67 eV for Ca on Si (2+, spin 1), 1.67 eV for Si on Ca (+, spin 1/2), 1.96 eV for Si on Ba (+, spin 1/2), 2.29 eV for Ba on Si (+, spin 3/2) and 2.91 eV for Ca on Si (+, spin 1/2). Where a defect costs more at a greater charge, by these energies it never takes that charge with the Fermi level in the gap. Around the Si vacancy (2+), its 2 nearest Ca (at first 3.09 Å away) move about 0.1 Å outwards, and its 4 nearest Ba (at first 3.26 to 3.49 Å away) move by up to 0.2 Å outwards.", "n-type limit: −0.70 eV, counted from the conduction-band bottom into the gap, and so inside the band. Only with the Fermi level there would the Ba vacancy (2−) cost nothing. This is with chemical potentials, counted from the elements at 0 K, of 0.00 eV for Ba, −0.26 eV for Ca and −1.35 eV for Si, in equilibrium with elemental Ba, solid Ba₂Si from the Materials Project and solid BaCaSi from the Materials Project.", "In that growth, with the Fermi level at the conduction-band bottom, the formation energies, in the order in which the acceptors would pin it, are 1.39 eV for the Ba vacancy (2−), 2.15 eV for the Ca vacancy (3−, spin 1/2), 1.62 eV for the Ca vacancy (2−), 1.71 eV for the Si vacancy (2−), 3.65 eV for Si on Ba (4−), 1.88 eV for interstitial Si (2−), 1.09 eV for the Si vacancy (−, spin 1/2), 3.58 eV for Si on Ba (3−, spin 1/2), 3.08 eV for Si on Ba (2−), 3.16 eV for Ca on Si (2−, spin 1), 1.65 eV for the Ba vacancy (−, spin 1/2), 3.31 eV for Ba on Si (2−), 3.53 eV for Si on Ca (2−, spin 1), 1.79 eV for interstitial Si (−, spin 1/2), 2.02 eV for the Ca vacancy (−, spin 1/2), 2.68 eV for Ca on Si (−, spin 1/2), 2.77 eV for Si on Ba (−, spin 1/2), 2.81 eV for Ba on Si (−, spin 1/2) and 3.09 eV for Si on Ca (−, spin 1/2). Where a defect costs more at a greater charge, by these energies it never takes that charge with the Fermi level in the gap. Around the Ba vacancy (2−), its 4 nearest Si (at first 3.34 Å away) move about 0.15 Å outwards, its 2 nearest Ba (at first 3.64 Å away) move about 0.4 Å inwards, and its 2 nearest Ca (at first 3.85 Å away) move about 0.1 Å inwards.", "The Si vacancy (4+), interstitial Si (4+), interstitial Si (3+), Si on Ba (4+), Si on Ba (3+), Si on Ca (4+), Si on Ca (3+), Ba on Si (6+) and Ca on Si (6+) are left out, since each doesn't hold that charge here, and takes electrons from the valence band or from distant atoms. The Si vacancy (4−), the Si vacancy (3−), interstitial Si (4−), interstitial Si (3−), Si on Ba (6−), Si on Ba (5−), Si on Ca (4−), Si on Ca (3−), Ba on Si (4−), Ba on Si (3−), Ca on Si (4−) and Ca on Si (3−) are left out, since each doesn't hold that charge here, and gives electrons to the conduction band or to distant atoms. Whether a defect holds a charge was tested only in PBEsol or r²SCAN, so a state that is left out might be held with the Fermi level between r²SCAN's band edge and HSE06's. The p-type limit lies beyond r²SCAN's own band edge, so such a state could pin the Fermi level sooner. A hole or an electron in a wide orbital that is made of a band's own states is taken to move with that band's edge from r²SCAN to HSE06. The formation energies above include that change, which is 0.03 eV for Ba on Si (+, spin 3/2), 0.18 eV for Ba on Si (5+, spin 1/2), 0.03 eV for the Si vacancy (−, spin 1/2) and 0.03 eV for the Ca vacancy (3−, spin 1/2).", "The remaining notes are on the crystal's structure and ground state.", "In r²SCAN, a gap as narrow as this crystal's is often half the real one, or less."]}, "run_times": {"this_property": ["Our DFT code, r²SCAN single point, 2 runs (12 atoms): 5 s (24 k-points) and 9 s (96 k-points) on 4 vCPUs (AMD EPYC).", "Our DFT code, HSE06 single point with band energies, 3 runs (12 atoms, 32 k-points): from 2.4 min to 3.3 min (both of those: bands at 4 k-points) on 16 vCPUs, summing to 8.3 min.", "Our DFT code, r²SCAN single point with band energies (12 atoms, 48 k-points, bands at 4 k-points): 17 s on 4 vCPUs (Intel Xeon).", "Our DFT code, r²SCAN DFPT permittivity and Born charges with their ground state (12 atoms, 16 k-points): 2.3 min on 16 vCPUs (AMD EPYC).", "Our DFT code, r²SCAN DFPT Γ-point phonons with their ground state (12 atoms, 16 k-points): 9.3 min on 16 vCPUs (Intel Xeon).", "pydefect, finite-size charge corrections, 187 runs: 2 to 4 s each on 4 vCPUs (AMD EPYC), summing to 7.7 min.", "Its runs, timed or not, include those on the perfect crystal, and any on an element, but not those behind its hull of competing phases."]}}